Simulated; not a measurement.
{"material": "amorphous SiO₂/largely crystalline HfO₂ with an oxide layer of 50% Dy and 50% W", "family": "dipole layers between amorphous silica and largely crystalline hafnia", "design": {"dopant": "Dy", "codopant": "W", "share": 50}, "added_cations_1e14_per_cm2": {"Dy": 3.63, "W": 3.63}, "method": "Learned potentials made this structure. NEP89 quenched the two films, and PET-MAD relaxed them, and then, with every mass set to 25 u, melted the middle of the stack at 5000 K, held it at 3200 K for 4.5 ps, cooled it to 1400 K in 9 ps and then to 100 K, and relaxed it. r²SCAN in our DFT code at 500 eV (PAW, Γ point, dipole correction) then relaxed it for up to 12 steps, towards 0.12 eV/Å. Atoms tagged 0 stayed where the potentials put them, and those tagged 2 moved as one body. The undoped stacks' and crystalline oxides' values were calculated beforehand in our DFT code, with the same PAW files. A threshold shift is the vacuum step of a blank, which is the same stack with a layer of HfO₂, less this stack's. The learned potential is poor for open 4f shells, so it melted Y in place of Dy, and only the DFT relaxation tells the two apart. There Dy is trivalent, with its 4f electrons held in the core, so their levels are left out of the gap.", "check_against_measurements": "This method missed its check: for six elements, differences between mean shifts were 0.32 V off, where 0.25 was allowed and predicting no change gives 0.44. That supports a large change's direction, and not its size. The other quantities are unchecked. Measured with Dy alone, in other stacks: about −0.25 V from a 1 nm cap, of which an unknown share reached the interface (Van Elshocht et al., Journal of Vacuum Science and Technology B 27, 209, 2009). No measured shift was compared for W.", "limits": "There is no silicon channel, gate metal or fixed charge, and the layer was put at the interface by hand. The potentials have no explicit long-range electrostatics. PET-MAD's energies favour large dipoles more than r²SCAN's do, so it probably exaggerates differences between layers. The slab's free faces can set its gap. The melt's height is fixed by an assumed volume for each oxide, which the added thickness mostly repeats.", "note": "This is one small glass. Its step scatters from glass to glass by 0.6 to 1.2 V, depending on the layer, so only the mean of many is a prediction. A state's shares are as our DFT code divides it among the atoms, and another division would give other shares.", "caution": "Some of these results are doubtful; see the notes after them.", "zero_of_the_shifts": "The blank only adds HfO₂ to HfO₂, which should shift nothing, yet its vacuum step lies 0.26 ± 0.05 V from that of the stack with no layer, for an unknown cause. So the zero of these shifts is unsure by about that much, and those from the blank were mostly more negative than the measured ones.", "threshold_shift_of_all_cells_V": {"mean": -0.297, "standard_error": 0.073, "cells": 128, "mean_from_the_stack_with_no_layer": -0.032}, "r2SCAN": {"vacuum_step_hafnia_less_silica_eV": -1.119, "slab_gap_eV": 3.556, "highest_filled_state_shares": {"O": 0.96, "Si": 0.0, "Hf": 0.04, "W": 0.0, "Dy": 0.0}, "lowest_empty_state_shares": {"O": 0.39, "Si": 0.0, "Hf": 0.02, "W": 0.56, "Dy": 0.03}, "threshold_shift_V": -0.27, "largest_force_left_eV_per_angstrom": 0.092, "dopants": {"Dy": {"effective_coordination_number": 5.67, "oxygen_bond_angstrom": 2.291, "share_of_its_oxygens_on_Si": 0.09, "share_of_its_oxygens_on_Hf": 0.59}, "W": {"effective_coordination_number": 4.39, "oxygen_bond_angstrom": 1.827, "share_of_its_oxygens_on_Si": 0.17, "share_of_its_oxygens_on_Hf": 0.39}}, "Si_O_Si_bridges": 46, "oxygens_on_one_Si": 4, "O_O_bonds": 0}, "structure_from_the_learned_potentials": {"cell_angstrom": [10.5, 10.5, 30.0], "elements": "O O O Si O O Si Si O O O O O O Si O O Si Si O O O Si O O Si Si Si Si O O O Si Si O O O O O O O O O Si O Si O O O O O O Si Si Si O Si O Si O Si O O Si O Si Si O O O O O O O Hf O O O Hf O O O Hf O O O O Hf Hf Hf O Hf Hf Hf O Hf Hf O Hf O Hf Hf O O O Hf Hf O O O O O Hf O O O Hf O O O Hf Hf O Hf O Hf Hf O O O O O O O O O Hf O O O O O O O O W O O O O O Dy O W O Dy O O O W O Dy O O W O O O O Dy", "tags": "00101011101100111000011000001111010101111000110011001100011111110000110021212221121112122211212111211121221221111212221222212111111222112222121211111111111111111111111111", "positions_angstrom": [[1.993, 1.491, 8.873], [4.124, 2.274, 7.476], [2.078, 9.069, 12.346], [9.264, 4.665, 5.952], [8.806, 9.071, 10.072], [5.684, 2.677, 5.444], [5.022, 9.912, 9.516], [3.386, 3.447, 11.536], [8.208, 1.097, 10.232], [8.797, 4.752, 7.506], [7.32, 8.139, 11.988], [0.599, 5.643, 9.476], [2.145, 7.383, 7.936], [10.11, 0.345, 8.628], [6.058, 4.491, 10.684], [10.008, 8.262, 12.259], [3.191, 3.345, 9.922], [0.971, 0.713, 7.865], [4.201, 2.12, 5.87], [4.209, 0.537, 5.508], [8.827, 8.846, 5.961], [3.541, 2.046, 12.338], [8.684, 10.416, 9.224], [0.707, 1.694, 6.583], [6.186, 9.282, 5.941], [2.077, 8.446, 6.703], [9.853, 7.606, 6.271], [4.667, 9.713, 6.329], [3.812, 1.149, 13.672], [4.598, 7.891, 12.033], [8.928, 6.517, 10.586], [6.457, 4.427, 9.086], [0.854, 7.152, 8.901], [9.794, 5.161, 10.349], [7.365, 2.613, 7.575], [4.671, 4.395, 11.515], [4.688, 10.034, 7.917], [3.675, 9.768, 10.433], [1.596, 6.599, 11.886], [0.948, 8.261, 10.065], [4.213, 10.194, 13.114], [10.065, 7.369, 7.897], [2.804, 2.816, 5.297], [7.881, 3.848, 8.493], [5.726, 0.741, 10.184], [6.882, 1.472, 11.109], [1.689, 9.894, 7.308], [1.978, 3.761, 7.574], [10.291, 4.657, 11.805], [6.314, 6.063, 10.988], [3.549, 8.567, 6.028], [7.71, 10.076, 7.964], [3.648, 9.22, 11.964], [1.058, 5.265, 12.601], [2.926, 2.761, 8.443], [8.186, 3.61, 5.278], [1.425, 3.113, 6.189], [5.851, 8.523, 9.836], [8.752, 7.995, 11.251], [6.918, 1.001, 12.664], [5.979, 7.621, 11.21], [6.601, 1.13, 16.514], [6.76, 3.098, 11.199], [1.012, 8.078, 11.677], [9.304, 6.249, 5.535], [7.235, 2.443, 5.953], [7.643, 9.903, 6.354], [7.726, 0.898, 5.662], [8.934, 3.914, 9.756], [2.261, 4.157, 12.483], [0.268, 4.088, 5.618], [0.856, 7.983, 5.72], [8.322, 4.822, 24.669], [9.434, 8.284, 20.917], [1.778, 3.069, 24.293], [6.94, 1.241, 20.514], [8.32, 1.322, 24.665], [0.306, 10.07, 22.908], [9.693, 8.319, 23.194], [4.149, 1.302, 21.004], [2.903, 6.197, 16.464], [0.304, 3.071, 22.906], [5.541, 8.288, 19.29], [9.588, 10.167, 19.015], [9.428, 4.891, 21.12], [3.029, 10.077, 22.71], [4.242, 8.323, 21.07], [1.778, 10.07, 24.295], [1.779, 6.568, 24.289], [7.029, 6.569, 24.297], [1.6, 1.052, 17.504], [2.86, 3.017, 20.514], [4.444, 8.322, 23.191], [2.994, 10.068, 20.604], [3.073, 8.322, 24.661], [8.113, 10.074, 20.542], [7.995, 6.534, 20.659], [6.882, 9.806, 18.703], [7.025, 3.069, 24.294], [9.16, 8.096, 17.313], [7.945, 3.045, 20.623], [0.22, 4.8, 19.457], [0.63, 1.321, 24.721], [5.368, 4.908, 17.19], [3.073, 4.819, 24.66], [9.692, 1.32, 23.194], [0.131, 1.53, 19.189], [5.881, 8.324, 24.722], [5.554, 3.069, 22.903], [0.038, 10.182, 15.556], [9.449, 1.284, 21.029], [5.093, 1.724, 14.474], [2.866, 7.8, 17.58], [3.031, 6.571, 22.705], [6.901, 8.328, 20.804], [5.557, 6.572, 22.907], [4.44, 1.319, 23.194], [0.632, 4.823, 24.719], [9.318, 6.354, 19.109], [8.28, 10.07, 22.71], [7.028, 10.07, 24.294], [9.69, 4.82, 23.194], [8.323, 8.32, 24.667], [5.428, 4.759, 19.354], [0.632, 8.317, 24.72], [2.7, 6.64, 20.638], [10.44, 8.173, 19.02], [4.038, 9.709, 18.866], [6.748, 3.274, 18.929], [1.683, 8.482, 20.428], [4.02, 6.704, 19.11], [8.279, 6.57, 22.711], [0.307, 6.569, 22.9], [5.88, 4.82, 24.718], [4.896, 7.801, 17.031], [4.168, 4.818, 21.008], [4.444, 4.82, 23.189], [5.878, 1.319, 24.72], [3.026, 3.066, 22.706], [3.071, 1.322, 24.669], [6.849, 4.841, 20.881], [8.276, 3.074, 22.71], [1.379, 6.576, 18.845], [5.559, 10.071, 22.901], [1.672, 4.892, 20.863], [6.914, 1.059, 14.641], [4.33, 5.31, 14.599], [4.163, 3.128, 19.005], [10.212, 4.56, 17.269], [9.402, 1.76, 17.246], [8.23, 4.348, 15.709], [2.28, 4.537, 15.223], [1.252, 9.034, 17.704], [5.054, 6.174, 16.007], [1.67, 1.093, 20.425], [5.632, 1.378, 18.711], [6.7, 6.637, 15.526], [6.701, 6.528, 18.895], [1.408, 3.182, 19.052], [1.676, 10.465, 16.095], [9.433, 3.164, 19.334], [8.264, 6.145, 17.098], [8.425, 1.999, 14.795], [2.874, 9.116, 15.911], [9.557, 3.231, 16.146], [0.52, 3.042, 15.169], [0.861, 5.56, 14.151], [2.552, 1.067, 14.748], [7.45, 9.897, 14.832], [8.457, 10.102, 16.916]]}, "structure_after_r2SCAN": {"cell_angstrom": [10.5, 10.5, 30.0], "elements": "O O O Si O O Si Si O O O O O O Si O O Si Si O O O Si O O Si Si Si Si O O O Si Si O O O O O O O O O Si O Si O O O O O O Si Si Si O Si O Si O Si O O Si O Si Si O O O O O O O Hf O O O Hf O O O Hf O O O O Hf Hf Hf O Hf Hf Hf O Hf Hf O Hf O Hf Hf O O O Hf Hf O O O O O Hf O O O Hf O O O Hf Hf O Hf O Hf Hf O O O O O O O O O Hf O O O O O O O O W O O O O O Dy O W O Dy O O O W O Dy O O W O O O O Dy", "tags": "00101011101100111000011000001111010101111000110011001100011111110000110021212221121112122211212111211121221221111212221222212111111222112222121211111111111111111111111111", "positions_angstrom": [[1.993, 1.491, 8.873], [4.124, 2.274, 7.476], [2.192, 9.017, 12.358], [9.264, 4.665, 5.952], [8.822, 9.151, 10.134], [5.684, 2.677, 5.444], [5.055, 9.857, 9.487], [3.491, 3.486, 11.49], [8.194, 1.201, 10.083], [8.797, 4.752, 7.506], [7.37, 8.134, 12.007], [0.619, 5.634, 9.466], [2.145, 7.383, 7.936], [10.11, 0.345, 8.628], [6.089, 4.517, 10.637], [10.076, 8.317, 12.292], [3.237, 3.307, 9.91], [0.971, 0.713, 7.865], [4.201, 2.12, 5.87], [4.209, 0.537, 5.508], [8.827, 8.846, 5.961], [3.816, 2.147, 12.339], [8.687, 10.436, 9.206], [0.707, 1.694, 6.583], [6.186, 9.282, 5.941], [2.077, 8.446, 6.703], [9.853, 7.606, 6.271], [4.667, 9.713, 6.329], [4.145, 1.076, 13.52], [4.655, 7.769, 11.965], [9.033, 6.583, 10.612], [6.452, 4.434, 9.041], [0.854, 7.152, 8.901], [9.818, 5.184, 10.364], [7.365, 2.613, 7.575], [4.664, 4.556, 11.378], [4.688, 10.034, 7.917], [3.688, 9.625, 10.339], [1.602, 6.582, 11.907], [0.971, 8.246, 10.082], [4.479, 10.167, 12.834], [10.065, 7.369, 7.897], [2.804, 2.816, 5.297], [7.881, 3.848, 8.493], [5.709, 0.709, 10.139], [6.883, 1.471, 11.001], [1.689, 9.894, 7.308], [1.978, 3.761, 7.574], [10.324, 4.643, 11.809], [6.487, 6.047, 10.965], [3.549, 8.567, 6.028], [7.71, 10.076, 7.964], [3.736, 9.118, 11.878], [1.098, 5.229, 12.603], [2.926, 2.761, 8.443], [8.186, 3.61, 5.278], [1.425, 3.113, 6.189], [5.939, 8.504, 9.816], [8.814, 8.046, 11.29], [7.075, 0.885, 12.489], [6.074, 7.586, 11.183], [7.042, 0.911, 16.277], [6.677, 3.078, 11.166], [1.065, 8.077, 11.695], [9.304, 6.249, 5.535], [7.235, 2.443, 5.953], [7.643, 9.903, 6.354], [7.726, 0.898, 5.662], [8.904, 3.969, 9.781], [2.328, 4.139, 12.424], [0.268, 4.088, 5.618], [0.856, 7.983, 5.72], [8.899, 4.488, 24.186], [9.997, 7.928, 20.431], [2.355, 2.735, 23.81], [7.51, 0.895, 20.096], [8.896, 0.988, 24.182], [0.883, 9.736, 22.425], [10.27, 7.985, 22.712], [4.733, 0.962, 20.495], [3.419, 5.866, 16.059], [0.881, 2.737, 22.423], [6.1, 7.951, 18.838], [10.138, 9.82, 18.551], [9.996, 4.583, 20.642], [3.606, 9.743, 22.227], [4.802, 7.998, 20.594], [2.355, 9.736, 23.812], [2.356, 6.234, 23.806], [7.606, 6.236, 23.814], [2.078, 0.624, 17.183], [3.391, 2.691, 20.038], [5.021, 7.988, 22.709], [3.532, 9.734, 20.132], [3.65, 7.988, 24.178], [8.668, 9.73, 20.076], [8.552, 6.191, 20.181], [7.426, 9.472, 18.271], [7.602, 2.735, 23.811], [9.642, 7.788, 16.848], [8.484, 2.713, 20.161], [0.765, 4.464, 18.972], [1.206, 0.987, 24.238], [5.925, 4.59, 16.73], [3.65, 4.485, 24.177], [10.269, 0.986, 22.711], [0.665, 1.193, 18.753], [6.458, 7.99, 24.239], [6.131, 2.735, 22.421], [0.472, 9.827, 15.161], [10.01, 0.936, 20.564], [5.411, 1.549, 14.388], [3.426, 7.49, 17.116], [3.608, 6.238, 22.223], [7.459, 7.983, 20.352], [6.134, 6.238, 22.424], [5.017, 0.985, 22.711], [1.208, 4.489, 24.236], [9.84, 5.995, 18.594], [8.857, 9.736, 22.228], [7.604, 9.736, 23.811], [10.267, 4.486, 22.711], [8.9, 7.986, 24.184], [5.977, 4.428, 18.878], [1.208, 7.983, 24.237], [3.25, 6.299, 20.161], [10.952, 7.81, 18.528], [4.578, 9.365, 18.392], [7.263, 2.919, 18.51], [2.245, 8.159, 19.915], [4.566, 6.381, 18.636], [8.856, 6.236, 22.228], [0.884, 6.235, 22.417], [6.457, 4.486, 24.236], [5.434, 7.444, 16.526], [4.728, 4.507, 20.532], [5.02, 4.486, 22.707], [6.455, 0.985, 24.237], [3.602, 2.732, 22.224], [3.648, 0.988, 24.187], [7.402, 4.52, 20.415], [8.853, 2.74, 22.227], [1.908, 6.232, 18.399], [6.136, 9.737, 22.418], [2.23, 4.542, 20.382], [7.229, 0.811, 14.431], [4.719, 4.906, 14.19], [4.679, 2.825, 18.537], [10.752, 4.189, 16.794], [9.959, 1.421, 16.831], [8.661, 3.993, 15.32], [2.626, 4.25, 14.865], [1.748, 8.634, 17.196], [5.545, 5.815, 15.516], [2.231, 0.787, 19.995], [6.103, 1.028, 18.384], [7.176, 6.25, 14.974], [7.244, 6.205, 18.425], [1.944, 2.842, 18.572], [2.106, 10.084, 15.738], [9.967, 2.835, 18.883], [8.758, 5.837, 16.597], [8.839, 1.603, 14.481], [3.383, 8.817, 15.439], [10.01, 2.882, 15.697], [0.894, 2.733, 14.614], [1.029, 5.431, 14.175], [2.883, 0.878, 14.538], [7.672, 9.617, 14.547], [8.971, 9.808, 16.487]]}, "notes_on_the_results": {"known_limit": "Where our DFT code holds a lanthanide's 4f shell in the core, it uses pslibrary's PAW files with an added f projector. That projector was set by agreement with VASP, so a repeat in VASP isn't wholly independent. "}, "run_times": ["melt and quench of 2 cells with the learned potential PET-MAD, 64 runs (170 atoms): 2,054 to 5,430 s each on 4 vCPUs (AMD EPYC, Intel Xeon).", "r²SCAN relaxation in our DFT code, 128 runs (170 atoms): 115 to 960 s each on 16 vCPUs (AMD EPYC, Intel Xeon).", "HSE06 single point in our DFT code, 4 runs (170 atoms): 704 to 1,156 s each on 16 vCPUs (AMD EPYC, Intel Xeon)."]}